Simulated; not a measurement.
{"formula": "K3SmGa3B12S12I", "space_group": "P6_322", "property": "relaxed structure and ground state", "method": {"name": "SCAN", "program": "VASP 6.6.1", "in_general": "The crystal is relaxed with density functional theory in VASP, a plane-wave PAW code, using SCAN, a meta-GGA functional, with spin. DFT starts from a learned potential's guess (PET-MAD or PET-OMat) where that lies near the starting structure, and from the starting structure too where the guess goes far. A few collinear magnetic orders are tried wherever a moment survives, and the relaxation keeps the starting symmetry unless such an order lowers it. All this is at 0 K, for perfectly ordered crystals, without zero-point energy, spin–orbit coupling, a Hubbard U or long-range dispersion forces. VASP gives the energies, forces and stresses, and our own optimiser moves the atoms and the cell, with the stress corrected for the finite cutoff.", "caveats": ["Sm's empty 4f level may really lie below the conduction band, and narrow the gap.", "Holding 4f in the core can leave false steps in formation energy against La and Lu, which keep it in the valence. We haven't measured them in SCAN. A frozen 4f shell overstates the lanthanides' contraction. In our r²SCAN tests against measured cells, insulators' volumes were typically 2% too large with Pr or Nd and 1 to 2% too small with Dy to Tm, against 0.5% too large with Y, La or Lu.", "Spin–orbit coupling, which is left out, may narrow this gap. In our tests on 207 iodides, pooled over methods from PBE and r²SCAN to hybrids and G₀W₀, it took 0.2 eV off the gap in the median, and up to 0.5.", "Our PAW files hold the 4f electrons of Sm in the core, as those of a trivalent ion, so its 4f moments and levels are left out unless a method treats that shell by name."]}, "notes": ["Sm is calculated as trivalent, with its 4f electrons held in the core, so their moment and levels are left out.", "Holding 4f in the core can leave false steps in formation energy against La and Lu, which keep it in the valence. We haven't measured them in SCAN. A frozen 4f shell overstates the lanthanides' contraction. In our r²SCAN tests against measured cells, insulators' volumes were typically 2% too large with Pr or Nd and 1 to 2% too small with Dy to Tm, against 0.5% too large with Y, La or Lu. Sm's empty 4f level may really lie below the conduction band, and narrow the gap."], "structure": {"cell": {"a": 12.909, "c": 9.285}, "sites": [["K", "6g", 0.782, 0, 0], ["Sm", "2c", "1/3", "2/3", 0.25], ["Ga", "6g", 0.461, 0, 0], ["B", "12i", 0.2047, 0.5366, 0.7842], ["B", "12i", 0.2528, 0.5889, 0.6064], ["S", "12i", 0.067, 0.3937, 0.8211], ["S", "12i", 0.1593, 0.5067, 0.447], ["I", "2b", 0, 0, 0.25]], "relaxed_in": "SCAN", "starting_structure": "a measured one from the Crystallography Open Database", "before_relaxation": {"space_group": "P6_322", "cell": {"a": 12.921, "c": 9.318}, "sites": [["K", "6g", 0.7851, 0, 0], ["Sm", "2c", "1/3", "2/3", 0.25], ["Ga", "6g", 0.4618, 0, 0], ["B", "12i", 0.2034, 0.5358, 0.7832], ["B", "12i", 0.2504, 0.5879, 0.6062], ["S", "12i", 0.0645, 0.393, 0.8205], ["S", "12i", 0.1592, 0.5067, 0.4459], ["I", "2b", 0, 0, 0.25]]}}, "values": {"volume_Å3_per_atom": 20.94, "density_g_per_cm3": 2.77, "formation_energy_eV_per_atom": -0.926, "band_gap_eV": 2.82, "least_direct_gap_eV": 2.82, "magnetic_order_without_4f_moments": "none"}, "measured": ["Measured at an unlisted temperature: a = 12.921 Å and c = 9.318 Å (Guo et al., Chemical Communications, 2009; COD 7104623). The relaxed volume is 0.5% smaller. In the measured cell, the relaxed fractional coordinates put every atom within 0.04 Å of its measured place."], "notes_on_the_results": {"notes": ["Relaxed K₃SmGa₃B₁₂S₁₂I: space group P6_322, 64 atoms in the primitive cell, 20.94 Å³ per atom, 2.77 g/cm³", "Neighbours: K has 4 S (2 at 3.27 and 2 at 3.58 Å) and 2 I at 3.65 Å [2 more S at 4.02 Å]. Sm has 6 S at 2.83 Å [SmS₆ octahedron, angles 83 to 102°]. Ga has 4 S (2 at 2.24 and 2 at 2.35 Å) [GaS₄ tetrahedron, angles 104 to 117°]. B1 and B2 have 5 B at 1.76 to 1.81 Å and 1 S at 1.84 to 1.87 Å. S1 has 1 B at 1.84 Å, 1 Ga at 2.24 Å (B–S–Ga 97°) and 1 K at 3.58 Å. S2 has 1 B at 1.87 Å, 1 Ga at 2.35 Å (B–S–Ga 96°), 1 Sm at 2.83 Å and 1 K at 3.27 Å. I has 6 K at 3.65 Å.", "Formation energy: −0.926 eV per atom, from bcc K (space group Im-3m), rhombohedral Sm (space group R-3m), α-Ga (space group Cmce), α-rhombohedral B (space group R-3m), orthorhombic S₈ (space group Fddd) and solid I₂ (space group Cmce).", "Magnetism: no moments survive from a start with parallel spins. Sm's 4f moment is left out, since its 4f electrons are held in the core.", "Band gap (SCAN): 2.82 eV, direct, at Γ. Spin–orbit coupling, which is left out, may narrow this gap. In our tests on 207 iodides, pooled over methods from PBE and r²SCAN to hybrids and G₀W₀, it took 0.2 eV off the gap in the median, and up to 0.5."]}, "run_times": {"this_calculation": ["The learned potential PET-OMat, first guess at the structure, which DFT may not use (64 atoms): 14 s on 4 vCPUs (Intel Xeon).", "VASP, SCAN single point (64 atoms, 2×2×2 k-mesh, spin-polarised, light settings): 3.5 h on 16 vCPUs (AMD EPYC).", "VASP, SCAN single point (64 atoms, 36 k-points): 40 min on 32 vCPUs (AMD EPYC).", "The learned potential PET-OMat, finite-difference Hessian to precondition DFT's relaxation (64 atoms): 12 s on 4 vCPUs (AMD EPYC).", "VASP, SCAN relaxation (64 atoms, 2×2×2 k-mesh, 4 steps): 43 min on 32 vCPUs (Intel Xeon).", "VASP, SCAN single point with band energies (64 atoms, 12 k-points, bands at 31 k-points): 58 min on 32 vCPUs (Intel Xeon).", "Together these used 131 vCPU-hours."]}}